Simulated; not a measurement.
{"formula": "KAl(CO3)2", "space_group": "R-3", "property": "refractive index and optical absorption", "method": {"name": "r²SCAN by independent particles, moved to HSE06's gap, without excitons, local fields, phonons or spin–orbit coupling", "program": "dft", "known_error": "In our tests on 54 crystals with direct gaps over 1.2 eV, it missed the refractive index measured below the gap by 3% on average, while Abbe numbers were about a quarter too high, and absorption near the edge was often only half the measured."}, "notes": ["Local fields, which are strong in a molecule or a molecular ion, would lower the index most along its bonds, and can halve the birefringence, though they hardly changed a carbonate's.", "The onsets share the error of HSE06's gap. In our tests on 19 crystals other than halides to which it gave over 6 eV, HSE06 missed the measured gap, mostly an edge of absorption, by 0.65 eV on average, and was usually too narrow.", "Coordinates of k are in the reciprocal axes of the conventional cell.", "The remaining notes are on the crystal's structure and ground state.", "The gap in r²SCAN is typically 20 to 30% too narrow, by our tests."], "values": {"refractive_index_at_long_wavelengths": 1.58, "electronic_permittivity": 2.51, "refractive_index_at_589_nm": 1.6, "refractive_index_at_589_nm_by_polarisation": {"across c": 1.65, "along c": 1.48}, "birefringence_at_long_wavelengths": 0.157, "birefringence_at_589_nm": 0.165, "abbe_number": 72, "onset_of_direct_absorption_at_1_per_μm_eV": 7.26, "onset_above_band_gap_eV": 0.48, "onset_of_direct_absorption_at_10_per_μm_eV": 7.73, "direct_absorption_at_589_nm_per_μm": 0, "efficiency_of_an_ideal_solar_cell_0.5_μm_thick_by_direct_absorption_percent": 0.0}, "structure": {"cell": {"a": 4.702, "c": 17.836}, "sites": [["K", "3a", 0, 0, 0], ["Al", "3b", 0, 0, 0.5], ["C", "6c", 0, 0, 0.2261], ["O", "18f", 0.0339, 0.4325, 0.8949]], "relaxed_in": "r²SCAN", "starting_structure": "a guess, made by putting other elements into another crystal's structure, and relaxing or resizing it with learned potentials"}, "ground_state": {"method": "r²SCAN", "program": "dft", "energy_above_hull_meV_per_atom": 0, "magnetic_order": "none"}, "notes_on_the_results": {"notes": ["Every transition is moved up by 1.34 eV, which makes the least direct gap 7.15 eV, as in HSE06. The band gap in HSE06 is 6.78 eV, and without phonons nothing is absorbed between the two.", "The transition across r²SCAN's least direct gap, at the zone-boundary point k = (0, 0, 1.5), is forbidden or nearly so: its Kane energy 2|p|²/m is under 0.01 eV. The first transition at that point whose mean Kane energy is 1 eV or more lies 0.49 eV higher.", "Some polarisation reaches 1 per μm at 7.22 eV, and at 7.36 eV all of them do, a spread of 0.14 eV. By axis, it is first reached at 7.36 eV across c and 7.22 eV along c.", "Up to 14 eV, the mean ε₂, smoothed by 0.1 eV, has peaks of 1.1 at 8.0 eV and 3.7 at 8.9 eV."]}, "run_times": {"this_property": ["HSE06 single point with band energies (10 atoms, 50 k-points, bands at 2 k-points): 8 s on 16 vCPUs (Intel Xeon).", "r²SCAN single point with independent-particle optics (10 atoms, 196 k-points, 57 bands, k·p interpolation between the k-points): 26 s on 4 vCPUs (Intel Xeon).", "r²SCAN single point with independent-particle optics (10 atoms, 196 k-points, 1 k-point for the optics, 20 empty bands): 9 s on 4 vCPUs (Intel Xeon).", "Together these used 4.5 vCPU-minutes."]}}